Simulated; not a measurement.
{"formula": "Ba2SnSbSe5", "space_group": "Cmc2_1", "property": "surface energy and work function", "of": {"face": "(1 3 2)", "terminations": ["Sn, with Sb at 0.61 Å beneath it as cut", "Se, with Se at 0.64 Å beneath it as cut"]}, "method": {"name": "r²SCAN+rVV10 on a slab", "program": "dft", "known_error": "In our r²SCAN tests, work functions were 0.2 eV too low on average and up to 0.7 (37 faces of 16 crystals), and five elements' mean surface energies within 21% of measurement; compounds' are untested."}, "notes": ["The surface stress is rough: in our test on one face of a metal, it went from 0.8 to 1.9 N/m with the mesh and the thickness.", "The cut isn't flat, but goes round some atoms.", "The cut breaks 8.8 Ba–Se (3.31 to 3.70 Å), 2.3 Sb–Se (2.90 to 3.11 Å) and 1.8 Sn–Se (2.61 to 2.66 Å) bonds per nm², besides 1.2 Sb–Se (3.35 Å) contacts, for the two new faces together.", "The slab's two sides differ, so its energy and stress are their means, and any pair of numbers is in the order of the terminations.", "The slab is bare and stoichiometric. A learned potential (PET-OMat) chose its cut and starting positions, from which r²SCAN+rVV10 relaxed it, with its middle held. A reconstruction may have been missed, and no other thickness was tried.", "The values leave out spin–orbit coupling."], "caution": "Some of these results are doubtful; see the notes after them.", "structure": {"cell": {"a": 4.647, "b": 18.718, "c": 12.581}, "sites": [["Ba", "4a", 0, 0.1148, 0], ["Ba", "4a", 0, 0.126, 0.3817], ["Sn", "4a", 0, 0.4404, 0.2368], ["Sb", "4a", 0, 0.2187, 0.665], ["Se", "4a", 0, 0.0402, 0.6462], ["Se", "4a", 0, 0.2865, 0.0279], ["Se", "4a", 0, 0.3107, 0.3238], ["Se", "4a", 0, 0.3562, 0.6883], ["Se", "4a", 0, 0.4976, 0.9196]], "relaxed_in": "r²SCAN+rVV10", "starting_structure": "a calculated one from the Alexandria database", "slab": {"atoms": 72, "thickness_A": 12.8, "surface_cell": {"a": 11.67, "b": 15.64, "gamma": 69.2}}}, "values": {"mean_surface_energy_J_per_m2": 0.39, "work_function_eV": null, "mean_tensile_surface_stress_averaged_over_directions_N_per_m": 0.3, "outer_atoms_move_out_from_slab_middle_A": [{"Sn": -0.17}, {"Se": -0.4}]}, "ground_state": {"method": "r²SCAN+rVV10", "program": "dft", "energy_above_hull_meV_per_atom": 35, "magnetic_order": "none"}, "notes_on_the_results": {"notes": ["The crystal has next to no gap, but the slab has one of 0.62 eV, and its Fermi level is taken at the middle of that. So its levels are unreliable, and aren't given as values.", "Relaxing moves Sn atoms by up to 1.1 Å, so the values are of a face that has rearranged, and may no longer end as it was cut.", "Relaxed in a learned potential, the crystal itself gains a little by distorting, which may have lowered this surface energy by up to 0.02 J/m².", "The atoms of so soft a crystal can stay where the learned potential left them, with forces under the limit, so the outer atoms' moves are unsure.", "Another cut of this face gives 0.38 J/m², as the mean of its two sides."]}, "run_times": {"this_property": ["The learned potential PET-OMat, first guess at the structure, which DFT may not use (18 atoms): 8 s on 4 vCPUs (AMD EPYC).", "The learned potential PET-OMat, screening and relaxations of candidate slabs, 3 runs (at most 112 atoms): from 61 s (1 face) to 5.6 min (14 faces) on 16 vCPUs, summing to 7.8 min.", "r²SCAN+rVV10 relaxation in a fixed cell, 5 runs (cell with vacuum): from 97 s (18 atoms, 32 k-points, 7 steps) to 12 min (72 atoms, 12 k-points, 7 steps) on 16 vCPUs (Intel Xeon), summing to 32 min.", "r²SCAN+rVV10 single point, 8 runs: from 1.7 min (18 atoms, 72 k-points, cell with vacuum) to 13 min (72 atoms, 20 k-points, cell with vacuum) on 16 vCPUs (Intel Xeon), summing to 40 min.", "r²SCAN+rVV10 single point with band energies, 2 runs (72 atoms, 20 k-points, bands at 14 k-points, cell with vacuum): 4.2 to 13 min each on 16 vCPUs.", "Together these used 26 vCPU-hours.", "These runs were for 5 cuts of its faces together."]}}